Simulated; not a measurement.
{"formula": "Bi4Se3S3", "space_group": "Pmc2_1", "property": "refractive index and optical absorption", "method": {"name": "r²SCAN+rVV10 by independent particles, moved to HSE06's gap, without excitons, local fields, phonons or spin–orbit coupling", "program": "dft", "known_error": "In our tests on 54 crystals with direct gaps over 1.2 eV, it missed the refractive index measured below the gap by 3% on average, while Abbe numbers were about a quarter too high, and absorption near the edge was often only half the measured."}, "notes": ["Local fields would lower the index and the absorption most for light polarised perpendicular to its layers. In our tests on four layered semiconductors, that index less the one within the layers was 0.2 to 0.6 too high, so a large birefringence may be half the real one, and a small one many times too small or of the wrong sign. If p, d or f levels of Bi form a band edge, spin–orbit coupling mixes them, which can brighten a weak or forbidden transition, though not one that parity forbids, and can shrink the spread between polarisations.", "The onsets share the error of HSE06's gap. In our tests on 56 compounds of Tl, Pb or Bi, HSE06 without spin–orbit coupling missed the measured gap by 0.5 eV on average, and was usually too wide.", "Coordinates of k are in the reciprocal axes of the conventional cell.", "The remaining notes are on the crystal's structure and ground state.", "Without spin–orbit coupling, the gap in r²SCAN+rVV10 of a compound of Pb, Bi or Po can be far wider than the real one, as it is in PbTe and Bi₂Te₃.", "With spin–orbit coupling a gap in r²SCAN+rVV10 is usually too narrow, so it needn't be nearer the real one than the gap without."], "caution": "Some of these results are doubtful; see the notes after them.", "values": {"refractive_index_at_long_wavelengths": 3.68, "electronic_permittivity": 13.5, "refractive_index_at_589_nm": 4.88, "refractive_index_at_589_nm_by_polarisation": {"along a": 5.08, "along b": 5.06, "along c": 4.49}, "birefringence_at_long_wavelengths": 0.346, "birefringence_at_589_nm": 0.587, "abbe_number": null, "onset_of_direct_absorption_at_1_per_μm_eV": 1.91, "onset_above_band_gap_eV": 0.23, "onset_of_direct_absorption_at_10_per_μm_eV": 2.19, "direct_absorption_at_589_nm_per_μm": 5.8, "efficiency_of_an_ideal_solar_cell_0.5_μm_thick_by_direct_absorption_percent": 24.0}, "structure": {"cell": {"a": 4.062, "b": 11.312, "c": 11.572}, "sites": [["Bi", "2a", 0, 0.0877, 0], ["Bi", "2a", 0, 0.2911, 0.3265], ["Bi", "2b", 0.5, 0.2114, 0.6505], ["Bi", "2b", 0.5, 0.4215, 0.9702], ["Se", "2a", 0, 0.0469, 0.7099], ["Se", "2a", 0, 0.3846, 0.5433], ["Se", "2b", 0.5, 0.1177, 0.4337], ["S", "2a", 0, 0.3075, 0.8651], ["S", "2b", 0.5, 0.1991, 0.1063], ["S", "2b", 0.5, 0.4456, 0.2738]], "relaxed_in": "r²SCAN+rVV10", "starting_structure": "a calculated one from the Materials Project"}, "ground_state": {"method": "r²SCAN+rVV10", "program": "dft", "energy_above_hull_meV_per_atom": 11, "magnetic_order": "none"}, "notes_on_the_results": {"notes": ["Every transition is moved up by 0.30 eV, which makes the least direct gap 1.68 eV, as in HSE06. That is also its band gap.", "The transition across r²SCAN+rVV10's least direct gap, at a point near k = (0, 0.22, 0), is weak: its Kane energy 2|p|²/m is 0.07 eV, as a mean over polarisations (0.00 along a, 0.07 along b and 0.15 along c). The first transition at that point whose mean Kane energy is 1 eV or more lies 0.30 eV higher.", "Some polarisation reaches 1 per μm at 1.75 eV, and at 2.10 eV all of them do, a spread of 0.36 eV. By axis, it is first reached at 2.10 eV along a, 1.85 eV along b and 1.75 eV along c. In between, the strongest absorption falls back to 1.3 per μm, at 1.88 eV.", "Up to 9 eV, the mean ε₂, smoothed, has a peak of 27 at 3.3 eV.", "Light of 589 nm lies above the direct gap, so the index there is the real part of a complex one, which we haven't tested and which can change fast with the wavelength. The mean index rises by 0.6599 from 656 to 486 nm, for an Abbe number of 5.9, which doesn't count, since the crystal absorbs at or near those wavelengths.", "Sunlight (AM1.5G) offers 23.0 mA/cm² above the band gap of 1.68 eV, of which a film 500 nm thick on a mirror, with no reflection at its front, absorbs 18.9. With only the radiative loss of a perfect absorber with that gap, a film's efficiency would be 24.0%.", "Spin–orbit coupling, which is left out, narrows the least direct gap by 0.56 eV, and may move the onsets by as much. The absorption at 589 nm could then be much stronger. A solar cell's efficiency could be far from this one."]}, "run_times": {"this_property": ["HSE06 single point with band energies (20 atoms, 32 k-points, bands at 3 k-points): 68 s on 32 vCPUs (AMD EPYC).", "r²SCAN+rVV10 single point with independent-particle optics, 2 runs (20 atoms, 32 k-points): 79 s (1 k-point for the optics, 31 empty bands) and 21 min (96 empty bands) on 4 vCPUs (AMD EPYC).", "Together these used 2.1 vCPU-hours."]}}